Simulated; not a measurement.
{"formula": "AgCuS", "space_group": "Cmcm", "property": "spin–orbit splittings at the band edges", "method": {"name": "r²SCAN with spin–orbit coupling", "program": "dft", "known_error": "In our tests on 11 semiconductors with no atom heavier than tellurium, r²SCAN's split-off energies were typically 5% under the measured ones (in Carrier and Wei, arXiv:cond-mat/0403409), while its gaps are usually too narrow, and its spin splittings have had only one test against measurement (Sakano et al., arXiv:1205.3005)."}, "notes": ["The bands, and so the gap, were made self-consistent with spin–orbit coupling, with no atom moved.", "The crystal has an inversion, which with time reversal keeps every level twofold, so no band's spins are split.", "Coordinates of k are in the reciprocal axes of the conventional cell.", "The remaining notes are on the crystal's structure and ground state.", "r²SCAN puts Cu's and Ag's filled d levels too high, so such a compound's gap is typically 0.6 to 1.1 eV too narrow, and can close."], "values": {"r²SCAN_gap_without_the_coupling_eV": 0.4, "r²SCAN_gap_with_the_coupling_eV": 0.4, "valence_top_at": "Γ", "conduction_bottom_at": "near k = (0, 0.1, 0.01)", "valence_spin_splitting_meV": 0, "valence_spin_splitting_coefficient_α_eV_Å": 0, "conduction_spin_splitting_meV": 0, "conduction_spin_splitting_coefficient_α_eV_Å": 0}, "measured": ["Measured on AgCuS (room-temperature orthorhombic (beta), Cmc21): band gap 0.9 eV (optical diffuse reflectance).", "Measured on AgCuS (room-temperature orthorhombic (beta), Cmc21): band gap 1.25 eV (powder, 300 K, diffuse reflectance)."], "structure": {"cell": {"a": 3.93, "b": 6.767, "c": 8.273}, "sites": [["Ag", "4a", 0, 0, 0], ["Cu", "4c", 0, 0.4708, 0.25], ["S", "4c", 0, 0.8072, 0.25]], "relaxed_in": "r²SCAN", "starting_structure": "a measured one from the Crystallography Open Database"}, "ground_state": {"method": "r²SCAN", "program": "dft", "energy_above_hull_meV_per_atom": 17, "magnetic_order": "none"}, "notes_on_the_results": {"notes": ["Without the coupling, neither edge is a threefold level that lies clear of the other bands, so no split-off energy is given.", "The remaining notes are on the crystal's structure and ground state.", "The crystal's relaxation began in space group Cmc2_1 with 6 atoms in the primitive cell, and ended within 0.03 Å of the higher symmetry of space group Cmcm."]}, "run_times": {"this_property": ["r²SCAN+SOC single point with band energies (6 atoms, 144 k-points, with a search for the band edges over many further k-points): 11 s on 16 vCPUs (AMD EPYC)."]}}